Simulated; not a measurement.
{"formula": "Ba3In4O9", "space_group": "R32", "property": "piezoelectric response", "method": {"name": "r²SCAN, from the Berry phases and stresses of strained cells, the Born charges and the vibrations at Γ, at 0 K", "program": "dft", "known_error": "In our tests of r²SCAN on three crystals like wurtzite, d₃₃ was 2 to 20% from the measured one, and a soft crystal's coefficients, or those whose electrons' and atoms' parts largely cancel, can be much further off."}, "notes": ["The remaining notes are on the crystal's structure and ground state.", "The gap of an oxide of Zn, Cd, In or tetravalent Sn in r²SCAN is often half the real one."], "caution": "Some of these results are doubtful; see the notes after them.", "values": {"largest_longitudinal_e_C_per_m2": null, "largest_longitudinal_d_pC_per_N": null, "largest_shear_d_pC_per_N": null, "size_of_hydrostatic_d_pC_per_N": null, "largest_longitudinal_g_mV_m_per_N": null, "largest_thickness_coupling_k2_percent": null, "largest_shear_thickness_coupling_k2_percent": null, "largest_clamped_film_e31f_C_per_m2": null, "largest_harvesting_figure_GPa": null, "e_C_per_m2": null, "d_pC_per_N": null}, "structure": {"cell": {"a": 5.91, "c": 24.476}, "sites": [["Ba", "3a", 0, 0, 0], ["Ba", "6c", 0, 0, 0.4196], ["In", "6c", 0, 0, 0.1593], ["In", "6c", 0, 0, 0.2822], ["O", "9d", 0.4595, 0, 0], ["O", "18f", 0.0129, 0.5396, 0.4434]], "relaxed_in": "r²SCAN", "starting_structure": "a calculated one, made by putting other elements into a structure from the Materials Project or the Crystallography Open Database and relaxing it with the learned potential PET-OMat"}, "ground_state": {"method": "r²SCAN", "program": "dft", "energy_above_hull_meV_per_atom": 18, "magnetic_order": "none"}, "notes_on_the_results": {"notes": ["No reliable coefficients were found. The lowest vibration at Γ has a frequency of 25i cm⁻¹, which is within its error of zero, so the calculation can't tell whether the crystal would distort. That vibration's kinetic energy is 73% O and 23% Ba."]}, "run_times": {"this_property": ["r²SCAN DFPT Γ-point phonons, permittivity and Born charges with their ground state (16 atoms, 108 k-points, further k-points of its own for the field's response): 36 s on 16 vCPUs (AMD EPYC)."]}}